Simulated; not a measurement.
{"formula": "BaBiMgF7", "space_group": "P2_1/c", "property": "lattice thermal conductivity", "of": {"temperature_K": 600}, "method": {"name": "the phonons' Boltzmann equation with three-phonon, four-phonon and isotope scattering, and wave-like tunnelling between branches, on forces from r²SCAN", "program": "The DFT code, phono3py 4.13 and FourPhonon 1.3, with our own scripts for the force constants", "known_error": "In our tests near 300 K, some in PBEsol, crystals that were too anharmonic for this method or had imaginary modes came out at 0.3 to 4 times the measured value."}, "notes": ["The crystal is taken as perfectly ordered, and any mixing of its elements on one kind of site, as in a solid solution, would usually lower the conductivity, and greatly if their masses differ widely.", "An element's sites are numbered in the order in which the structure lists them.", "Wavevectors q are in the reciprocal axes of the conventional cell.", "The vibrations are calculated without spin–orbit coupling, which can shift them with such heavy atoms.", "The remaining notes are on the crystal's structure and ground state.", "Without spin–orbit coupling, the gap in r²SCAN of a compound of Pb, Bi or Po can be far wider than the real one, as it is in PbTe and Bi₂Te₃.", "With spin–orbit coupling a gap in r²SCAN is usually too narrow, so it needn't be nearer the real one than the gap without."], "caution": "Some of these results are doubtful; see the notes after them.", "values": {"conductivity_W_per_m_K": null}, "structure": {"cell": {"a": 5.595, "b": 10.859, "c": 9.663, "beta": 93.56}, "sites": [["Ba", "4e", 0.247, 0.155, 0.0262], ["Bi", "4e", 0.2745, 0.5785, 0.1382], ["Mg", "4e", 0.2067, 0.6483, 0.7937], ["F", "4e", 0.0037, 0.7096, 0.2268], ["F", "4e", 0.077, 0.1128, 0.5914], ["F", "4e", 0.0922, 0.551, 0.6383], ["F", "4e", 0.3178, 0.7292, 0.9707], ["F", "4e", 0.3535, 0.0016, 0.3845], ["F", "4e", 0.3948, 0.5198, 0.35], ["F", "4e", 0.478, 0.7492, 0.2254]], "relaxed_in": "r²SCAN", "starting_structure": "a calculated one from the Alexandria database"}, "ground_state": {"method": "r²SCAN", "program": "dft", "energy_above_hull_meV_per_atom": 43, "magnetic_order": "none"}, "notes_on_the_results": {"notes": ["The conductivity isn't settled, since at 600 K the calculated widths of its phonons are on average 17.4% of their frequencies, counting none as over 100%, and we trust this perturbation theory only up to 8%. The fitted force constants give no imaginary phonon.", "The solution itself came to 0.81 W/(m K), as a mean over directions. That and the figures below may be far off, and count as no values. In our tests, crystals that were too anharmonic mostly came out at 0.4 to 0.9 times their measured conductivities, but CuI at 4 times. The force constants were fitted to the forces in 70 randomly displaced supercells, with Born charges found by perturbation theory with r²SCAN.", "By direction, the solution came to 0.75 W/(m K) along a, 0.88 along b and 0.80 along c.", "The heat capacity is 2.73 MJ/(m³ K). In displacements as large as classical thermal motion's, the cubic forces are 30% of the harmonic ones. The strongest bonds set that figure, which says little of a loosely held atom. Over all the modes, most of which carry little heat, the phonons' widths are on average 17.4% of their frequencies. Four-phonon collisions make 23% of the scattering of those that carry the heat.", "Half of the heat is carried by phonons below 29 cm⁻¹, and nine tenths below 323, in a spectrum that reaches 538. Half is carried by free paths of over 2.2 nm, in modes that hold 0.48% of the heat capacity. Half is carried by phonons that are faster than 1.7 km/s, and half by those that live longer than 1.4 ps. These medians follow whichever modes still carry the heat, so more scattering can raise them.", "By frequency, in steps of 50 cm⁻¹ from zero, the shares of the heat are 64, 12, 4, 3, 3, 3, 4 and 3%, with 4% above 400. By branch, counted from the lowest at each wavevector, the first 6 carry 26, 21, 12, 2, 1 and 1%, and the other 114 together 37%.", "These are the 8 modes with the largest shares of the heat on this mesh of 105 wavevectors, each with its number of equivalent wavevectors, its frequency, speed and lifetime, and their joint share: branch 3 at q = (1/7, 0, 0), ×2, 29 cm⁻¹, 3.3 km/s, 3.1 ps, 5.6%; branch 1 at q = (1/7, 1/3, 0), ×4, 22 cm⁻¹, 2.1 km/s, 2.9 ps, 4.0%; branch 3 at q = (0, 0, 1/5), ×2, 27 cm⁻¹, 3.8 km/s, 2.2 ps, 3.8%; branch 2 at q = (0, 1/3, 1/5), ×4, 28 cm⁻¹, 2.2 km/s, 2.4 ps, 3.6%; branch 2 at q = (0, 1/3, 0), ×2, 26 cm⁻¹, 2.4 km/s, 2.8 ps, 3.6%; branch 1 at q = (1/7, 0, −1/5), ×2, 21 cm⁻¹, 1.9 km/s, 6.7 ps, 3.4%; branch 2 at q = (1/7, 0, 0), ×2, 21 cm⁻¹, 2.3 km/s, 3.4 ps, 3.0%; branch 1 at q = (0, 1/3, 1/5), ×4, 26 cm⁻¹, 1.9 km/s, 2.1 ps, 2.5%. The modes nearest Γ also stand for the longer waves that the mesh misses, so their shares, and those of the lowest frequencies, depend on the mesh. The four-phonon rates are sampled at random, so the lifetime and share of a mode that is scattered mostly that way can be far off.", "It would be 6% higher without four-phonon scattering, the same with one isotope of each element, and the same by relaxation times, which treat every collision as resisting the flow. Tunnelling between modes gives 82% of it, or 0.66 W/(m K), which is left out of the shares of the heat above. Our own correction for the longest sound waves, which phono3py's mesh samples poorly, gives 3% of the conductivity. In grains of 100 nm, whose walls scatter every phonon, it is 0.80 W/(m K), or 99% as much. That includes 0.66 W/(m K) of tunnelling, which was calculated again with the walls' scattering added to the modes' widths. Of the heat in those grains, tunnelling aside, half is carried below 29 cm⁻¹ and nine tenths below 328, and the lowest three branches carry 57%. With tunnelling, the conductivity within such a grain is 0.74 W/(m K) along a, 0.87 along b and 0.80 along c. Tunnelling isn't calculated again for the mean values without four-phonon scattering and with one isotope of each element, but is held at 0.66 W/(m K).", "By the fitted force constants, the lowest optical mode at Γ is 44 cm⁻¹, with 50% of its kinetic energy on F (18% on F4), 37% on Ba and 12% on Bi; and the lowest mode of the waves that double the cell, at q = (0, 0, 1/2), is 26 cm⁻¹, with 35% of its kinetic energy on F, 30% on Ba and 29% on Bi. Under 40 cm⁻¹ the fit can be off by tens of cm⁻¹, and can hide a weak instability. A mode can be low because its atoms are heavy, so these shares needn't show which atom is held most loosely.", "At 600 K its phonons are strongly damped. Heat then also shifts their frequencies, which is left out, and can change the value by a third or more.", "A separate calculation of its harmonic spectrum, by frozen waves, found no imaginary mode at its own wavevectors.", "The remaining notes are on the crystal's structure and ground state.", "The ground state's band edges weren't searched for again with spin–orbit coupling, so its gap with that may be too wide."]}, "run_times": {"this_property": ["Drawing of randomly displaced supercells: 5 s on 4 vCPUs (Intel Xeon).", "r²SCAN single point, 74 runs: from 10 s (120 atoms, 3 k-points) to 1.7 min (200 atoms, 4 k-points) on 16 vCPUs, summing to 45 min.", "r²SCAN DFPT permittivity and Born charges with their ground state (40 atoms, 20 k-points, further k-points of its own for the field's response): 46 s on 16 vCPUs (Intel Xeon).", "phono3py and FourPhonon, phonon Boltzmann transport with three-phonon scattering and randomly sampled four-phonon processes, after a fit of force constants to given forces (40 atoms, 105 three-phonon q-points): 16 min on 16 vCPUs (AMD EPYC).", "Together these used 16 vCPU-hours."]}}